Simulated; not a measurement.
{"formula": "HgCd2Te2Se", "space_group": "Cmc2_1", "property": "point defect", "of": {"defect": "Tb on Hg's site"}, "method": {"name": "r²SCAN+rVV10 supercell at one k-point, searched from several starting structures in PBEsol, corrected for its size, and set against HSE06's band edges, with the 4f electrons of Tb held in the core, as many as Tb³⁺ has", "program": "VASP 6.6.1, with our DFT code for the band edges and the permittivity, and pydefect 0.10.1 for the correction", "known_error": "This sort of defect wasn't checked systematically, but donors' levels deeper than 0.1 eV were 0.4 eV from measured ones on average, and anion vacancies' 0.6 eV; any level at which the 4f shell of Tb gains or loses an electron is missing, and so is any charge that needs one; formation energies were 0.5 eV off for Schottky and Frenkel pairs, nearly all in halides, and a like calculation of neutral oxygen vacancies was 0.8 eV off."}, "notes": ["Charges from +1 to −1 were calculated, in a supercell of 48 atoms whose images lie 10.8 Å apart. There, at one mean-value k-point, away from Γ, VASP relaxed ten defect structures with PBEsol, and then, with r²SCAN+rVV10, the best at each charge that the defect held. A relaxation stops, often at its first step in the second functional, once it is predicted to gain under 4 meV more in the first or 8 meV in the second, and that gain is counted. One that runs out of steps may have up to 50 meV left. The size correction (after Kumagai and Oba) uses a static permittivity of 12.6 to 13.7 by axis.", "Only the nearest neighbours are listed, so longer bonds may be left out.", "The remaining notes are on the crystal's structure and ground state.", "Without spin–orbit coupling, a narrow gap in r²SCAN+rVV10 of a compound of Sb, Te, Hg or Tl can be too wide as well as too narrow.", "With spin–orbit coupling a gap in r²SCAN+rVV10 is usually too narrow, so it needn't be nearer the real one than the gap without."], "caution": "Some of these results are doubtful; see the notes after them.", "values": {"stable_charges": null, "transition_levels": null, "formation_energy_with_fermi_level_at_valence_band_top_eV": null, "formation_energy_with_fermi_level_in_mid_gap_eV": null}, "structure": {"cell": {"a": 13.528, "b": 7.801, "c": 7.404}, "sites": [["Hg", "4a", 0, 0.1631, 0], ["Cd", "8b", 0.158, 0.3232, 0.4751], ["Te", "8b", 0.1656, 0.3336, 0.8561], ["Se", "4a", 0, 0.1575, 0.361]], "relaxed_in": "r²SCAN+rVV10", "starting_structure": "a calculated one from the Alexandria database"}, "ground_state": {"method": "r²SCAN+rVV10", "program": "our DFT code", "energy_above_hull_meV_per_atom": 35, "magnetic_order": "none"}, "notes_on_the_results": {"notes": ["The band edges are HSE06's, by our DFT code, 1.0 eV apart. Aligned by the mean electrostatic potential, HSE06's valence-band top lies 0.22 eV below r²SCAN+rVV10's, and its conduction-band bottom 0.22 eV above r²SCAN+rVV10's, whose gap is 0.57 eV with the supercell's settings. These values leave out spin–orbit coupling, which narrows the ground state's gap by 0.19 eV. Unless it is said below, a deep level stays put while those edges move, so its depth changes by that edge's shift.", "The defect's levels aren't settled, since at a charge of −1 the whole cell rearranged. Started from the same rearrangement, the perfect supercell gains nothing that matters in PBEsol, so the rearrangement is the defect's own, and reaches too far for this cell.", "The study goes on without counting those runs of the defect, so none of the numbers below is settled. That leaves no calculated state at a charge of −1, though one there may be stable. It may lie far lower, so any formation energy below may be far too high, and any charge beyond those that were calculated is a guess. As the Fermi level rises through the gap, the defect's charge goes from +1 to 0. (+1/0) is shallow: no deeper state of its electron was found, and a hydrogen-like model with a calculated band mass of 0.082 free-electron masses binds it by under 0.01 eV.", "At a charge of +1, it has 2 Se at 2.73 Å and 2 Te at 2.95 Å, where Hg had 2 Se at 2.67 to 2.70 Å and 2 Te at 2.81 Å.", "Formation energy, not settled: 1.02 eV with the Fermi level in mid-gap (0.51 eV at the valence-band top and 1.51 eV at the conduction-band bottom), under the conditions of growth that favour the defect most, with chemical potentials, counted from the elements at 0 K, of −4.42 eV for Tb and 0.00 eV for Hg, in equilibrium with elemental Hg, solid CdSe from the Materials Project, solid CdTe from the Materials Project, solid HgTe from the Materials Project and solid Tb₂Se₃ from the Materials Project. These energies put the crystal 35 meV per atom above its competing phases of other formulas, so it is taken as level with them, which narrows the chemical potentials' range or fixes them.", "At a charge of −1 at least one starting structure didn't settle, or rearranged the whole cell, and is left out. The 4f electrons of Tb are held in the core, so any band edge, level or trapping that they would bring is left out. At a charge of −1 the extra electrons spread widely from each of the search's usual starting structures that settled in PBEsol, whose conduction band lies too low. So four distorted starting structures were relaxed again at a k-point where that band lies 0.47 eV higher. The lowest structure that kept those electrons localised is the best at that charge back at the usual k-point, but its distortion reaches too far for this cell. A DX centre isn't ruled out.", "These further numbers aren't settled. A state at a charge of −1 isn't counted, since the whole cell rearranged. If it is counted, then by r²SCAN+rVV10's own states, at +1 and −1, the uncounted state at a charge of −1 misses being stable by 0.71 eV."]}, "run_times": {"this_property": ["Our DFT code, r²SCAN single point, 2 runs (12 atoms): 14 s (3×3×3 k-mesh) and 35 s (5×5×5 k-mesh) on 4 vCPUs (AMD EPYC).", "Our DFT code, r²SCAN single point with band energies (12 atoms, 72 k-points, bands at 76 k-points): 23 s on 16 vCPUs (AMD EPYC).", "Our DFT code, r²SCAN single point with band energies (12 atoms, 72 k-points, bands at 4 k-points): 23 s on 4 vCPUs (AMD EPYC).", "Our DFT code, HSE06 single point (12 atoms, 36 k-points): 2.3 min on 16 vCPUs (AMD EPYC).", "Our DFT code, r²SCAN single point with band energies (12 atoms, 60 k-points, bands at 4 k-points): 24 s on 4 vCPUs (AMD EPYC).", "Our DFT code, r²SCAN DFPT Γ-point phonons, permittivity and Born charges with their ground state (12 atoms, 5×5×5 k-mesh, further k-points of its own for the field's response): 3.7 min on 16 vCPUs (AMD EPYC).", "pydefect, finite-size charge corrections, 12 runs: 2 to 3 s each on 4 vCPUs (AMD EPYC), summing to 25 s.", "Its runs, timed or not, include those on the perfect crystal, and any on an element, but not those behind its hull of competing phases."]}}